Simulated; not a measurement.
{"formula": "Ni8Zn2In", "space_group": "C2/m", "property": "orbital make-up of the electronic states", "method": {"name": "r²SCAN, with Löwdin's projections of the states", "program": "our DFT code", "known_error": "In our tests on 61 crystals, our DFT code and VASP agreed within 0.05 eV on a centre and 1 point on a share nine times in ten, but another choice of orbitals often changes a share by 10 to 60% of itself, and typically moves a centre by 0.1 eV, or by 0.3 for an early metal's d and 0.7 for a metal's p."}, "notes": ["Our DFT code projects the states on free atoms' orbitals, made orthogonal by Löwdin's method, and our own script averages over energy, so counts and shares are approximate.", "A shell's centre is the mean energy of the middle 80% of its filled states, over all its element's atoms, and its marks are the means around their 10% and 90% points. Its count includes its share of the bonds, so a formally empty shell has one too.", "In our tests against measurement (in arXiv:1505.05245 and arXiv:2007.11150), r²SCAN put the d states of Zn and Cd 1.6 to 3.2 eV too high.", "Energies are from the Fermi level, and states are counted down to −12 eV, or −17 for Zn 3d, In 5s and In 5p. A shell may have gaps between its marks, so its centre is a mean and needn't be a level. Weight in a distant band can pull a mark far out, and the centre too.", "Densities of states are of both spins, and are converged to about 5%, except beside narrow peaks and in dips. Those at the Fermi level are averaged over about 0.1 eV, so beside a steep edge they take in its tail.", "The rest of the states lies in shells that aren't named, such as most elements' outer s, or in no orbital, as between the atoms. Most metals' empty p shells aren't projected on, so their neighbours' counts and shares take in part of that weight.", "These states are calculated without spin–orbit coupling, which would split In 5p."], "caution": "The crystal's structure or ground state is in some doubt; see the notes after the results.", "structure": {"cell": {"a": 12.919, "b": 3.623, "c": 5.685, "beta": 105.47}, "sites": [["Ni", "4i", 0.0921, 0, 0.4673], ["Ni", "4i", 0.1849, 0, 0.91], ["Ni", "4i", 0.3582, 0, 0.8072], ["Ni", "4i", 0.4543, 0, 0.2871], ["Zn", "4i", 0.2736, 0, 0.3554], ["In", "2a", 0, 0, 0]], "relaxed_in": "r²SCAN", "starting_structure": "a calculated one from the Alexandria database"}, "values": {"filled_shells": {"Ni 3d": {"electrons_per_atom": 8.9, "centre_eV": -1.83, "lower_mark_eV": -3.5, "upper_mark_eV": -0.6}, "Zn 3d": {"electrons_per_atom": 10.0, "centre_eV": -7.4, "lower_mark_eV": -7.7, "upper_mark_eV": -6.7}, "In 5s": {"electrons_per_atom": 1.3, "centre_eV": -7.01, "lower_mark_eV": -9.3, "upper_mark_eV": -3.2}, "In 5p": {"electrons_per_atom": 2.7, "centre_eV": -4.06, "lower_mark_eV": -7.3, "upper_mark_eV": -1.5}}, "states_at_the_fermi_level_per_eV_per_atom": 0.76, "mean_states_per_eV_per_atom_in_ranges_from_the_fermi_level": {"−1.5 to 0 eV": 1.95, "−0.3 to 0 eV": 0.96, "0 to 0.3 eV": 0.73, "0 to 1.5 eV": 0.47}, "shares_at_the_fermi_level_percent": {"Ni 3d": 85, "In 5p": 3, "In 5s": 1, "the rest": 11}, "states_at_the_fermi_level_per_eV_per_atom_of_its_element": {"Ni 3d": 0.89, "Zn 3d": 0.013, "In 5s": 0.052, "In 5p": 0.24}}, "ground_state": {"method": "r²SCAN", "program": "our DFT code", "energy_above_hull_meV_per_atom": 60, "magnetic_order": "ferromagnetic", "kind_of_order_is_decided_in_this_method": false}, "notes_on_the_results": {"notes": ["Within 1.5 eV of the Fermi level the density of states, per eV and atom and averaged over about 0.1 eV, is highest (2.69) at −0.85 eV. Within 1.5 eV of the Fermi level it is lowest (0.32) at the upper end of that range.", "The remaining notes are on the crystal's structure and ground state.", "The magnetic order is undecided, since the lowest states are too close to rank with confidence. DFT often gives a metal weak moments that the real one lacks, so this one's may not be real."]}, "run_times": {"this_property": ["Our DFT code, r²SCAN single point with density of states (11 atoms, 700 k-points, 4,332-point k-mesh for the density of states, spin-polarised): 3.6 min on 16 vCPUs (AMD EPYC)."]}}